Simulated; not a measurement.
{"material": "amorphous Co₄₄P₂₅Fe₁₆Ta₁₅", "nominal_atomic_percent": {"Co": 44.0, "Fe": 16.0, "P": 25.0, "Ta": 15.0}, "how_its_cells_were_made": "The learned potential PET-OMat-S 1.0 cooled 4 melts of about 100 atoms (starting temperature 1900 to 2100 K) at 20 to 23 K/ps, with its pressure corrected to DFT's, to 45% of their starting temperature, and then to 300 K in a few ps. VASP, in r²SCAN at one k-point, with collinear spin from a ferromagnetic start, then relaxed each glass's atoms and volume at 0 K. So fast a quench leaves more disorder than a real glass has, and the composition may really crystallise or unmix.", "cell": "Number 1 of 4. One cell's values scatter about the glass's.", "atoms_in_the_cell": {"Co": 44, "Fe": 16, "P": 25, "Ta": 15}, "structure": {"method": "A learned potential's quench, relaxed in r²SCAN by VASP.", "cubic_cell_side_angstrom": 10.618, "positions_angstrom": {"Co": [[3.35, 2.81, 5.23], [1.2, 5.79, 1.85], [6.58, 1.58, 7.26], [1.21, 5.97, 8.66], [6.49, 8.44, 7.37], [4.05, 8.07, 0.34], [8.82, 1.68, 8.57], [2.26, 7.94, 7.2], [9.37, 7.95, 0.14], [1.12, 0.65, 1.39], [0.68, 8.48, 9.14], [6.64, 5.3, 2.6], [3.77, 9.42, 5.63], [7.34, 9.45, 0.63], [5.45, 10.57, 2.11], [6.05, 7.85, 2.41], [4.45, 0.85, 4.33], [10.3, 7.88, 2.91], [4.02, 0.9, 7.01], [7.78, 6.33, 6.85], [0.15, 0.26, 5.49], [2.74, 9.71, 2.97], [0.25, 4.3, 10.53], [2.36, 3.25, 0.64], [10.39, 5.53, 3.84], [6.83, 10.58, 9.03], [4.79, 2.11, 0.77], [1.69, 1.3, 3.66], [8.87, 9.56, 4.22], [3.42, 7.0, 2.51], [0.99, 6.05, 5.92], [8.31, 3.35, 1.84], [7.09, 6.86, 0.22], [2.26, 4.91, 4.07], [1.31, 8.68, 4.92], [9.13, 8.24, 7.9], [7.0, 4.48, 5.11], [4.4, 4.4, 1.6], [9.47, 10.03, 1.76], [9.32, 4.89, 5.83], [5.44, 5.38, 7.1], [2.04, 2.46, 7.26], [8.18, 6.74, 3.82], [9.79, 7.53, 5.46]], "Fe": [[2.84, 5.69, 0.21], [4.26, 4.06, 9.55], [0.76, 1.83, 9.42], [4.61, 4.63, 4.23], [4.78, 6.44, 9.3], [6.27, 9.55, 4.5], [9.06, 5.8, 9.38], [1.75, 10.49, 7.62], [4.65, 3.15, 7.37], [2.96, 3.11, 2.86], [9.99, 1.93, 0.68], [3.29, 6.96, 5.12], [8.81, 2.43, 5.94], [3.38, 10.44, 0.51], [0.46, 3.51, 2.32], [7.16, 1.07, 4.85]], "P": [[5.85, 2.27, 9.28], [10.03, 6.33, 7.38], [0.48, 10.0, 3.28], [2.65, 7.56, 9.37], [2.42, 0.74, 5.61], [4.43, 8.62, 3.67], [5.15, 6.34, 1.15], [4.43, 7.33, 7.03], [0.33, 6.53, 10.59], [1.56, 10.37, 9.91], [6.85, 5.98, 8.82], [0.26, 9.02, 6.85], [7.57, 8.52, 9.33], [5.7, 2.71, 5.46], [8.83, 3.91, 3.89], [3.53, 1.05, 2.27], [8.88, 3.46, 10.01], [1.51, 6.92, 3.71], [7.74, 8.17, 5.57], [2.0, 3.85, 9.09], [5.74, 10.31, 6.56], [10.56, 1.47, 7.26], [8.22, 8.01, 2.02], [5.35, 9.85, 10.6], [7.47, 0.11, 2.81]], "Ta": [[4.14, 9.37, 8.48], [9.11, 5.6, 1.62], [2.89, 4.87, 6.79], [7.4, 1.34, 0.51], [9.52, 1.49, 3.32], [10.39, 3.87, 7.83], [7.41, 3.83, 7.79], [6.56, 4.27, 0.13], [5.81, 6.77, 4.86], [9.57, 10.3, 9.8], [0.72, 3.23, 5.06], [3.32, 1.52, 9.33], [6.12, 2.7, 2.88], [1.52, 8.53, 1.13], [8.45, 10.44, 6.71]]}}, "density": {"method": "The volume that VASP's r²SCAN gave after the learned potential's quench.", "known_error": "Against 31 measured amorphous metals it was 3% high on average, and its root-mean-square error in a change was 9%.", "g_per_cm3": 9.68}}